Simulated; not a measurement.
{"formula": "ScZr5", "space_group": "P-62m", "property": "optical response and colour of a metal", "method": {"name": "r²SCAN", "program": "dft", "known_error": "In our tests on 21 metals, its reflectance near 633 nm missed the measured one by 4 percentage points in the median, but by 19 to 28 in copper, TiN and AuAl₂, and in an earlier test by 38 in VN."}, "notes": ["The spectrum is that of independent particles, without local fields or spin–orbit coupling. The free electrons' damping isn't calculated, but taken as 0.1 eV. The transitions between bands are smeared by 0.1 eV, and their lifetimes, which would smooth peaks and dips, are left out.", "A reflectance is a flat surface's at normal incidence, and the colour is that of its mirror reflection in daylight. They and ε are means over polarisations. The film is free-standing and has that mean ε, and the sunlight is AM1.5G. The sphere is far smaller than the wavelength, and a value for a range is a mean over photon energy.", "The lowest plasmon is taken as the first energy at which ε₁ rises through zero with an ε₂ under 2, or under 5 if that zero is sharp. The strongest peak of energy loss can lie far higher."], "structure": {"cell": {"a": 5.64, "c": 5.13}, "sites": [["Sc", "1a", 0, 0, 0], ["Zr", "2c", "1/3", "2/3", 0], ["Zr", "3g", 0.3376, 0, 0.5]], "relaxed_in": "r²SCAN", "starting_structure": "a calculated one from the Open Quantum Materials Database"}, "values": {"unscreened_plasma_energy_of_free_electrons_eV": 3.13, "least_unscreened_plasma_energy_over_polarisations_eV": 2.82, "polarisation_of_plasmon_and_onset": "across c", "lowest_plasmon_eV": 7.38, "interband_onset_eV": null, "reflectance_percent": {"450 nm": 60, "550 nm": 63, "633 nm": 61, "650 nm": 61}, "permittivity_at_633_nm": {"ε1": -1.6, "ε2": 27}, "interband_ε2": {"0.5 eV": 53, "0.75 eV": 64, "1 eV": 46, "1.25 eV": 34, "1.5 eV": 34, "2 eV": 27, "3 eV": 16, "5 eV": 7.6}, "plasmonic_quality_−ε1/ε2_at_633_nm": 0.06, "colour_CIELAB": {"L*": 83, "a*": -1, "b*": 1, "C*": 2}, "sunlight_absorbed_by_an_opaque_piece_percent": 38, "daylight_through_a_10_nm_film_percent": 16, "width_of_hyperbolic_range_eV": 0.0, "absorption_of_a_small_sphere_in_water_um2_per_um3": {"400 to 700 nm": 12, "700 to 1350 nm": 4.0}, "mean_interband_ε2_from_800_to_2500_nm": 47}, "ground_state": {"method": "r²SCAN", "program": "dft", "energy_above_hull_meV_per_atom": 13, "magnetic_order": "none"}, "notes_on_the_results": {"notes": ["The free electrons' plasma energy is 3.13 eV (3.3 across c and 2.8 along c). The plasmon is given for light polarised across c, where the crystal conducts best. That polarisation's ε₁ first rises through zero at 0.49 eV, but with an ε₂ of 51 that is too damped to count as a plasmon. The lowest zero that is sharp, or has little loss, is the plasmon at 7.38 eV. By axis, the lowest plasmons are: 7.38 eV (a zero at 0.49 eV is too damped) across c and none under 8 eV (a zero at 0.38 eV is too damped) along c.", "For light polarised across c, the ε₂ of the transitions between bands is already over 1 at 0.3 eV, the lowest energy that is looked at, so no onset is given. A clear window, in which it stays under 1 just above the plasmon, is looked for only where the plasmon lies under 5 eV.", "At 633 nm, by axis, ε is 5.5 + 27i across c and −16 + 29i along c. Depending on the polarisation, it reflects 55% across c and 71% along c, a contrast of 15 points by the unrounded values.", "The absorption of a small sphere of it in water has no strong, clear peak between 0.5 and 5 eV, but rises to 70 μm² per μm³ by 5 eV. The sphere's plasmon needs ε₁ near −3.5 and a small ε₂.", "From 1.51 eV to 2.20 eV, ε₁ is negative for one polarisation and positive for another, and that is the widest of several such stretches. But to count as hyperbolic it has to be larger in size than ε₂ in both, and no such range is 0.05 eV wide. Within that stretch it comes nearest at 1.76 eV, where ε is 6.3 + 26i across c and −19 + 42i along c."]}, "run_times": {"this_property": ["r²SCAN single point with independent-particle optics (6 atoms, 576 k-points, 106 bands, k·p interpolation between the k-points): 54 s on 4 vCPUs (AMD EPYC)."]}}